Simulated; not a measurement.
{"formula": "YNiGaAl3", "space_group": "Cmcm", "property": "optical response and colour of a metal", "method": {"name": "r²SCAN", "program": "dft", "known_error": "In our tests on 21 metals, its reflectance near 633 nm missed the measured one by 4 percentage points in the median, but by 19 to 28 in copper, TiN and AuAl₂, and in an earlier test by 38 in VN."}, "notes": ["The spectrum is that of independent particles, without local fields or spin–orbit coupling. The free electrons' damping isn't calculated, but taken as 0.1 eV. The transitions between bands are smeared by 0.1 eV, and their lifetimes, which would smooth peaks and dips, are left out.", "A reflectance is a flat surface's at normal incidence, and the colour is that of its mirror reflection in daylight. They and ε are means over polarisations. The film is free-standing and has that mean ε, and the sunlight is AM1.5G. The sphere is far smaller than the wavelength, and a value for a range is a mean over photon energy. The dip is the lowest clear local minimum from 390 to 750 nm, and its place is only rough.", "The lowest plasmon is taken as the first energy at which ε₁ rises through zero with an ε₂ under 2, or under 5 if that zero is sharp. The strongest peak of energy loss can lie far higher. Over 8 eV ε₁ often grazes zero, so the plasmon can be many eV wide, and another zero could have counted. Its energy hasn't been tested against measurement."], "values": {"unscreened_plasma_energy_of_free_electrons_eV": 4.4, "least_unscreened_plasma_energy_over_polarisations_eV": 2.99, "polarisation_of_plasmon_and_onset": "along a", "lowest_plasmon_eV": 15.11, "interband_onset_eV": null, "reflectance_percent": {"450 nm": 57, "550 nm": 56, "633 nm": 56, "650 nm": 56}, "permittivity_at_633_nm": {"ε1": 0.58, "ε2": 23}, "dip_in_reflectance": {"wavelength_nm": 600, "reflectance_percent": 55}, "interband_ε2": {"0.5 eV": 50, "0.75 eV": 43, "1 eV": 35, "1.25 eV": 34, "1.5 eV": 30, "2 eV": 22, "3 eV": 19, "5 eV": 8.2}, "colour_CIELAB": {"L*": 79, "a*": 0, "b*": -1, "C*": 1}, "sunlight_absorbed_by_an_opaque_piece_percent": 39, "daylight_through_a_10_nm_film_percent": 18, "width_of_hyperbolic_range_eV": 0.0, "absorption_of_a_small_sphere_in_water_um2_per_um3": {"400 to 700 nm": 12, "700 to 1350 nm": 4.6}, "mean_interband_ε2_from_800_to_2500_nm": 37}, "structure": {"cell": {"a": 4.017, "b": 15.288, "c": 6.624}, "sites": [["Y", "4c", 0, 0.3843, 0.25], ["Ni", "4c", 0, 0.7269, 0.25], ["Ga", "4a", 0, 0, 0], ["Al", "4c", 0, 0.5774, 0.25], ["Al", "8f", 0, 0.1903, 0.0538]], "relaxed_in": "r²SCAN", "starting_structure": "a calculated one from the Open Quantum Materials Database"}, "ground_state": {"method": "r²SCAN", "program": "dft", "energy_above_hull_meV_per_atom": 23, "magnetic_order": "none"}, "notes_on_the_results": {"notes": ["The free electrons' plasma energy is 4.40 eV (5.1 along a, 3.0 along b and 4.8 along c). The plasmon is given for light polarised along a, where the crystal conducts best. That polarisation's ε₁ first rises through zero at 2.09 eV, but with an ε₂ of 18 that is too damped to count as a plasmon. The lowest zero that is sharp, or has little loss, is the plasmon at 15.11 eV.", "For light polarised along a, the ε₂ of the transitions between bands is already over 1 at 0.3 eV, the lowest energy that is looked at, so no onset is given. A clear window, in which it stays under 1 just above the plasmon, is looked for only where the plasmon lies under 5 eV.", "At 633 nm, by axis, ε is −2.1 + 19i along a, 5.9 + 24i along b and −2.1 + 24i along c. Depending on the polarisation, it reflects 55% along a, 54% along b and 58% along c, a contrast of 5 points by the unrounded values.", "The absorption of a small sphere of it in water has no strong, clear peak between 0.5 and 5 eV, but rises to 64 μm² per μm³ by 5 eV. The sphere's plasmon needs ε₁ near −3.5 and a small ε₂.", "From 0.46 eV to 1.56 eV, ε₁ is negative for one polarisation and positive for another, and that is the widest of several such stretches. But to count as hyperbolic it has to be larger in size than ε₂ in both, and no such range is 0.05 eV wide. Within that stretch it comes nearest at 0.64 eV, where ε is −51 + 49i along a, 27 + 51i along b and −39 + 47i along c."]}, "run_times": {"this_property": ["r²SCAN single point with independent-particle optics (12 atoms, 360 k-points, 180-point k-mesh for the optics, 133 bands, k·p interpolation between the k-points): 96 s on 4 vCPUs (AMD EPYC)."]}}